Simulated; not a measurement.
{"formula": "Cu3SbSe4", "space_group": "I-42m", "property": "relaxed structure and ground state", "method": {"name": "optB86b-vdW", "program": "VASP 6.6.1", "in_general": "The crystal is relaxed with density functional theory in VASP, a plane-wave PAW code, using optB86b-vdW, a nonlocal van der Waals functional, with spin. DFT starts from a learned potential's guess (PET-MAD or PET-OMat) where that lies near the starting structure, and from the starting structure too where the guess goes far. A few collinear magnetic orders are tried wherever a moment survives, and the relaxation keeps the starting symmetry unless such an order lowers it. All this is at 0 K, for perfectly ordered crystals, without zero-point energy, spin–orbit coupling or a Hubbard U. VASP gives the energies, forces and stresses, and our own optimiser moves the atoms and the cell, with the stress corrected for the finite cutoff."}, "values": {"volume_Å3_per_atom": 22.91, "density_g_per_cm3": 5.69, "formation_energy_eV_per_atom": -0.145, "band_gap_eV": 0.0, "magnetic_order": "none"}, "structure": {"cell": {"a": 5.69, "c": 11.321}, "sites": [["Cu", "2a", 0, 0, 0], ["Cu", "4d", 0, 0.5, 0.25], ["Sb", "2b", 0, 0, 0.5], ["Se", "8i", 0.2308, 0.2308, 0.135]], "relaxed_in": "optB86b-vdW", "starting_structure": "a measured one from the Crystallography Open Database", "before_relaxation": {"space_group": "I-42m", "cell": {"a": 5.661, "c": 11.28}, "sites": [["Cu", "2a", 0, 0, 0], ["Cu", "4d", 0, 0.5, 0.25], ["Sb", "2b", 0, 0, 0.5], ["Se", "8i", 0.2421, 0.2421, 0.1313]]}}, "measured": ["Measured at an unlisted temperature: a = 5.661 Å and c = 11.280 Å (Zeitschrift für Kristallographie 209, 685, 1994; COD 8104120). The relaxed volume is 1.4% larger. In the measured cell, the relaxed fractional coordinates put every atom within 0.10 Å of its measured place."], "notes_on_the_results": {"notes": ["Relaxed Cu₃SbSe₄: space group I-42m, 8 atoms in the primitive cell, 22.91 Å³ per atom, 5.69 g/cm³", "Neighbours: Cu1 has 4 Se at 2.40 Å [CuSe₄ tetrahedron, angles 101 to 114°]. Cu2 has 4 Se at 2.40 Å [CuSe₄ tetrahedron, angles 107 to 114°]. Sb has 4 Se at 2.65 Å [SbSe₄ tetrahedron]. Se has 3 Cu at 2.40 Å and 1 Sb at 2.65 Å.", "Formation energy: −0.145 eV per atom, from fcc Cu (space group Fm-3m), rhombohedral Sb (space group R-3m) and trigonal Se (space group P3_121).", "Magnetism: no moments. No lower state came from starting with parallel spins.", "Band gap (optB86b-vdW): none, so it is a metal. The density of states at the Fermi level, averaged over about 0.1 eV, is 0.35 per eV per atom."]}, "run_times": {"this_calculation": ["VASP, optB86b-vdW single point, 4 runs (8 atoms): from 41 s (32 k-points, spin-polarised, light settings) to 74 s (147 k-points, spin-polarised, light settings) on 16 vCPUs, summing to 3.8 min.", "The learned potential PET-OMat, finite-difference Hessian to precondition DFT's relaxation (8 atoms): 8 s on 4 vCPUs (Intel Xeon).", "VASP, optB86b-vdW relaxation (8 atoms, 147 k-points, 3 steps): 2.2 min on 16 vCPUs (Intel Xeon).", "VASP, optB86b-vdW single point with band energies (8 atoms, 245 k-points, bands at 70 k-points): 1.8 min on 16 vCPUs (Intel Xeon).", "Together these used 2.1 vCPU-hours."]}}